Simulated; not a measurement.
{"material": "amorphous SiO₂/largely crystalline HfO₂ with an oxide layer of 75% Al and 25% Po", "family": "dipole layers between amorphous silica and largely crystalline hafnia", "design": {"dopant": "Po", "codopant": "Al", "share": 75}, "added_cations_1e14_per_cm2": {"Al": 5.44, "Po": 1.81}, "method": "Learned potentials made this structure. NEP89 quenched the two films, and PET-MAD relaxed them, and then, with every mass set to 25 u, melted the middle of the stack at 5000 K, held it at 3200 K for 4.5 ps, cooled it to 1400 K in 9 ps and then to 100 K, and relaxed it. r²SCAN at 500 eV (PAW, Γ point, dipole correction) then relaxed it for up to 12 steps, towards 0.12 eV/Å. Atoms tagged 0 stayed where the potentials put them, and those tagged 2 moved as one body. The undoped stacks' and crystalline oxides' values were calculated beforehand in the DFT code, with the same PAW files. A threshold shift is the vacuum step of a blank, which is the same stack with a layer of HfO₂, less this stack's.", "check_against_measurements": "This method missed its check: for six elements, differences between mean shifts were 0.32 V off, where 0.25 was allowed and predicting no change gives 0.44. That supports a large change's direction, and not its size. The other quantities are unchecked. Measured with Al alone, in other stacks: +40 mV for each 10¹⁴/cm² (Suarez-Segovia et al., IEEE Electron Device Letters), and +0.12 V for 0.56 nm of its oxide (Zheng et al., IEEE Transactions on Electron Devices, 2022). No measured shift was compared for Po.", "limits": "There is no silicon channel, gate metal or fixed charge, and the layer was put at the interface by hand. The potentials have no explicit long-range electrostatics. PET-MAD's energies favour large dipoles more than r²SCAN's do, so it probably exaggerates differences between layers. The slab's free faces can set its gap. The melt's height is fixed by an assumed volume for each oxide, which the added thickness mostly repeats.", "note": "This is one small glass. Its step scatters from glass to glass by 0.6 to 1.2 V, depending on the layer, so only the mean of many is a prediction. A state's shares are as the DFT code divides it among the atoms, and another division would give other shares.", "zero_of_the_shifts": "The blank only adds HfO₂ to HfO₂, which should shift nothing, yet its vacuum step lies 0.26 ± 0.05 V from that of the stack with no layer, for an unknown cause. So the zero of these shifts is unsure by about that much, and those from the blank were mostly more negative than the measured ones.", "threshold_shift_of_all_cells_V": {"mean": -0.368, "standard_error": 0.079, "cells": 126, "mean_from_the_stack_with_no_layer": -0.106}, "r2SCAN": {"vacuum_step_hafnia_less_silica_eV": -0.013, "slab_gap_eV": 2.34, "highest_filled_state_shares": {"Si": 0.0, "O": 0.95, "Hf": 0.05, "Al": 0.0, "Po": 0.0}, "lowest_empty_state_shares": {"Si": 0.02, "O": 0.45, "Hf": 0.01, "Al": 0.01, "Po": 0.51}, "threshold_shift_V": -0.608, "largest_force_left_eV_per_angstrom": 0.13, "dopants": {"Al": {"effective_coordination_number": 4.2, "oxygen_bond_angstrom": 1.796, "share_of_its_oxygens_on_Si": 0.26, "share_of_its_oxygens_on_Hf": 0.58}, "Po": {"effective_coordination_number": 3.09, "oxygen_bond_angstrom": 2.022, "share_of_its_oxygens_on_Si": 0.43, "share_of_its_oxygens_on_Hf": 0.43}}, "Si_O_Si_bridges": 43, "oxygens_on_one_Si": 10, "O_O_bonds": 0}, "structure_from_the_learned_potentials": {"cell_angstrom": [10.5, 10.5, 29.0], "elements": "Si O O Si Si O O O O Si O O O Si O Si O Si O O O O Si O Si Si Si Si O O Si O O O Si Si Si Si O O O O Si O O O Si O O O O O O O O Si O O O O O O O O O Si O Si O Si O Si O O O Hf O O Hf O Hf Hf Hf O O Hf Hf O Hf O O O Hf O Hf O O O O O Hf Hf O O Hf O Hf O O O O O O Hf Hf O O Hf O O O O O Hf O Hf O O O Hf O Hf O O O Hf Hf O O Hf O O O O O O Al O O O O O O O O Po O Al Al O Po Al Al Al O", "tags": "011110101110101011011100011100110011010010000101001111111101111000100001212211212121211222211211112122212211112111122122121122222212211212112121111111111111111111111", "positions_angstrom": [[6.169, 8.598, 8.587], [6.641, 2.401, 15.112], [9.594, 3.099, 9.914], [10.199, 10.425, 11.322], [9.73, 3.908, 14.127], [3.147, 6.063, 6.828], [1.631, 7.206, 11.575], [7.966, 6.501, 6.084], [5.461, 8.003, 9.865], [8.053, 8.316, 12.317], [2.724, 4.505, 16.552], [3.481, 0.656, 8.247], [6.319, 4.033, 13.03], [1.668, 5.991, 7.518], [6.428, 8.704, 12.28], [1.436, 3.488, 6.219], [3.856, 8.543, 11.679], [3.295, 1.802, 13.726], [7.749, 8.847, 8.778], [1.835, 1.236, 13.921], [5.009, 1.285, 10.278], [10.363, 8.185, 9.934], [9.06, 3.06, 6.564], [9.16, 4.525, 7.209], [2.323, 1.757, 8.435], [9.286, 4.336, 10.948], [6.212, 4.757, 11.594], [0.786, 6.836, 10.22], [2.502, 4.258, 5.206], [5.231, 5.897, 5.428], [8.807, 7.851, 9.518], [7.682, 4.711, 10.847], [0.892, 1.212, 8.957], [1.892, 6.64, 8.998], [5.307, 7.834, 11.442], [0.21, 1.08, 13.85], [6.396, 6.218, 6.572], [2.267, 8.661, 12.038], [6.425, 4.864, 7.509], [9.197, 1.808, 7.598], [9.574, 3.983, 12.492], [5.918, 7.503, 7.427], [6.14, 3.351, 6.932], [2.119, 2.193, 6.883], [5.834, 2.175, 8.001], [2.951, 2.772, 9.603], [3.899, 4.96, 5.855], [3.68, 2.773, 14.935], [10.445, 3.09, 5.624], [4.702, 3.563, 6.183], [5.5, 8.311, 15.698], [3.601, 2.4, 12.248], [10.362, 5.532, 10.539], [2.44, 10.03, 16.357], [5.554, 6.262, 11.789], [4.142, 2.625, 10.72], [5.119, 3.912, 10.708], [10.35, 1.229, 12.261], [7.493, 2.953, 6.049], [5.151, 3.103, 17.081], [8.168, 7.384, 10.953], [9.412, 0.436, 9.972], [2.335, 8.735, 13.654], [9.209, 6.753, 8.416], [0.376, 6.528, 6.597], [5.028, 0.92, 8.666], [8.966, 9.597, 11.966], [9.854, 1.72, 9.08], [5.696, 10.062, 8.166], [9.309, 6.097, 6.967], [1.32, 4.409, 7.578], [3.573, 3.114, 16.547], [7.329, 10.182, 21.977], [5.746, 5.328, 15.645], [2.075, 2.446, 23.742], [5.58, 3.818, 22.267], [7.398, 3.608, 18.147], [2.04, 8.804, 20.116], [3.831, 6.401, 23.37], [2.194, 6.372, 19.573], [2.079, 3.816, 22.269], [3.668, 9.28, 15.194], [9.078, 9.068, 22.27], [5.482, 1.11, 19.34], [5.582, 5.256, 23.793], [7.397, 2.181, 19.639], [0.365, 7.443, 19.624], [7.328, 7.656, 21.785], [0.331, 6.403, 23.37], [0.326, 7.655, 21.785], [9.079, 7.697, 23.743], [5.596, 8.87, 20.179], [1.962, 10.101, 18.346], [5.581, 0.006, 23.792], [1.826, 4.735, 18.382], [0.353, 8.818, 18.164], [7.743, 1.14, 17.762], [9.033, 3.556, 20.155], [2.076, 7.696, 23.745], [9.015, 8.827, 19.987], [2.078, 9.067, 22.271], [7.331, 6.402, 23.369], [3.824, 7.655, 21.786], [6.962, 9.034, 18.163], [0.329, 1.153, 23.367], [0.329, 10.18, 21.979], [0.311, 2.108, 19.641], [3.797, 4.289, 18.887], [2.175, 1.032, 19.812], [0.154, 3.532, 18.194], [0.325, 2.404, 21.783], [0.588, 4.669, 14.575], [10.287, 10.167, 14.403], [9.055, 4.905, 18.582], [7.306, 7.496, 19.66], [9.079, 0.006, 23.793], [3.822, 2.404, 21.784], [5.718, 4.886, 18.51], [0.331, 4.932, 21.98], [2.08, 0.005, 23.794], [1.884, 3.533, 20.133], [5.576, 2.447, 23.738], [5.641, 6.287, 20.055], [3.922, 7.516, 19.624], [2.082, 5.254, 23.794], [3.83, 1.153, 23.368], [9.076, 2.447, 23.739], [3.829, 4.931, 21.98], [5.577, 7.697, 23.741], [9.079, 3.818, 22.267], [0.284, 7.48, 15.391], [7.33, 1.154, 23.366], [3.828, 10.18, 21.98], [9.041, 0.984, 19.929], [2.933, 2.078, 17.631], [5.578, 9.068, 22.269], [3.777, 2.398, 19.612], [7.325, 2.407, 21.782], [5.728, 3.5, 20.145], [9.119, 10.086, 18.302], [9.08, 5.256, 23.793], [9.088, 6.309, 20.027], [7.33, 4.933, 21.977], [4.59, 6.57, 17.852], [4.386, 0.505, 13.904], [9.949, 2.336, 14.53], [5.466, 9.968, 18.637], [8.581, 7.794, 13.72], [7.175, 10.169, 14.598], [5.58, 0.184, 16.736], [3.258, 7.238, 15.548], [3.886, 9.189, 18.379], [8.625, 9.15, 16.381], [0.212, 6.034, 18.082], [7.42, 6.138, 18.129], [1.621, 6.459, 14.42], [0.253, 0.778, 18.067], [6.372, 1.799, 16.841], [6.828, 9.372, 16.305], [8.449, 4.487, 14.88], [6.451, 1.093, 13.531], [6.74, 4.277, 14.726], [4.869, 6.709, 16.149], [9.545, 8.695, 14.95], [1.26, 9.788, 11.412]]}, "structure_after_r2SCAN": {"cell_angstrom": [10.5, 10.5, 29.0], "elements": "Si O O Si Si O O O O Si O O O Si O Si O Si O O O O Si O Si Si Si Si O O Si O O O Si Si Si Si O O O O Si O O O Si O O O O O O O O Si O O O O O O O O O Si O Si O Si O Si O O O Hf O O Hf O Hf Hf Hf O O Hf Hf O Hf O O O Hf O Hf O O O O O Hf Hf O O Hf O Hf O O O O O O Hf Hf O O Hf O O O O O Hf O Hf O O O Hf O Hf O O O Hf Hf O O Hf O O O O O O Al O O O O O O O O Po O Al Al O Po Al Al Al O", "tags": "011110101110101011011100011100110011010010000101001111111101111000100001212211212121211222211211112122212211112111122122121122222212211212112121111111111111111111111", "positions_angstrom": [[6.169, 8.598, 8.587], [6.384, 2.392, 15.035], [9.587, 3.098, 9.904], [10.151, 10.388, 11.285], [9.591, 3.842, 14.122], [3.147, 6.063, 6.828], [1.575, 7.218, 11.619], [7.966, 6.501, 6.084], [5.443, 7.984, 9.837], [8.002, 8.279, 12.268], [2.535, 4.854, 16.219], [3.481, 0.656, 8.247], [6.274, 3.995, 12.943], [1.668, 5.991, 7.518], [6.388, 8.686, 12.225], [1.436, 3.488, 6.219], [3.799, 8.503, 11.6], [3.139, 1.853, 13.587], [7.749, 8.847, 8.778], [1.689, 1.296, 13.799], [4.992, 1.312, 10.266], [10.351, 8.171, 9.93], [9.06, 3.06, 6.564], [9.16, 4.525, 7.209], [2.323, 1.757, 8.435], [9.262, 4.336, 10.933], [6.191, 4.762, 11.528], [0.783, 6.833, 10.242], [2.502, 4.258, 5.206], [5.231, 5.897, 5.428], [8.797, 7.84, 9.518], [7.657, 4.704, 10.781], [0.892, 1.212, 8.957], [1.892, 6.64, 8.998], [5.257, 7.823, 11.413], [0.077, 1.032, 13.805], [6.396, 6.218, 6.572], [2.234, 8.684, 12.065], [6.425, 4.864, 7.509], [9.197, 1.808, 7.598], [9.476, 3.973, 12.482], [5.918, 7.503, 7.427], [6.14, 3.351, 6.932], [2.119, 2.193, 6.883], [5.834, 2.175, 8.001], [2.953, 2.825, 9.52], [3.899, 4.96, 5.855], [3.43, 2.976, 14.69], [10.445, 3.09, 5.624], [4.702, 3.563, 6.183], [5.49, 8.247, 15.447], [3.49, 2.453, 12.123], [10.36, 5.518, 10.541], [2.247, 10.264, 16.221], [5.52, 6.25, 11.761], [4.122, 2.67, 10.647], [5.099, 3.945, 10.616], [10.214, 1.199, 12.217], [7.493, 2.953, 6.049], [4.75, 3.024, 16.931], [8.133, 7.332, 10.916], [9.39, 0.417, 9.922], [2.392, 8.884, 13.635], [9.209, 6.753, 8.416], [0.376, 6.528, 6.597], [5.028, 0.92, 8.666], [8.912, 9.545, 11.883], [9.854, 1.72, 9.08], [5.696, 10.062, 8.166], [9.309, 6.097, 6.967], [1.32, 4.409, 7.578], [3.272, 3.34, 16.27], [7.04, 10.114, 21.728], [5.515, 5.247, 15.52], [1.786, 2.378, 23.494], [5.29, 3.75, 22.018], [7.074, 3.499, 17.87], [1.796, 8.726, 19.87], [3.542, 6.334, 23.121], [1.896, 6.299, 19.306], [1.79, 3.748, 22.021], [3.6, 9.379, 15.268], [8.789, 9.0, 22.021], [5.158, 1.08, 18.933], [5.292, 5.188, 23.545], [7.136, 2.11, 19.414], [0.082, 7.346, 19.393], [7.038, 7.588, 21.537], [0.042, 6.335, 23.121], [0.037, 7.587, 21.537], [8.789, 7.63, 23.494], [5.279, 8.82, 19.91], [1.672, 9.987, 18.129], [5.291, -0.062, 23.544], [1.519, 4.642, 18.126], [0.076, 8.714, 17.935], [7.436, 1.014, 17.534], [8.708, 3.494, 19.894], [1.787, 7.628, 23.496], [8.733, 8.755, 19.766], [1.789, 8.999, 22.022], [7.041, 6.335, 23.12], [3.534, 7.587, 21.538], [6.704, 8.991, 17.932], [0.04, 1.086, 23.119], [0.04, 10.113, 21.731], [0.041, 2.046, 19.392], [3.517, 4.372, 18.68], [1.993, 1.005, 19.437], [-0.181, 3.454, 17.963], [0.036, 2.337, 21.535], [0.448, 4.56, 14.584], [10.23, 10.088, 14.333], [8.757, 4.838, 18.317], [7.025, 7.436, 19.428], [8.79, -0.062, 23.544], [3.533, 2.337, 21.535], [5.455, 4.852, 18.313], [0.041, 4.864, 21.731], [1.79, -0.063, 23.545], [1.605, 3.475, 19.882], [5.287, 2.38, 23.49], [5.389, 6.212, 19.876], [3.64, 7.418, 19.396], [1.792, 5.187, 23.546], [3.54, 1.086, 23.119], [8.787, 2.38, 23.49], [3.54, 4.863, 21.731], [5.287, 7.629, 23.492], [8.79, 3.751, 22.019], [0.295, 7.38, 15.248], [7.04, 1.086, 23.117], [3.539, 10.113, 21.731], [8.769, 0.931, 19.71], [2.34, 2.59, 17.343], [5.289, 9.001, 22.02], [3.502, 2.441, 19.354], [7.035, 2.339, 21.534], [5.427, 3.411, 19.893], [8.857, 10.013, 18.111], [8.791, 5.188, 23.544], [8.801, 6.234, 19.769], [7.041, 4.866, 21.729], [4.439, 6.569, 17.667], [4.263, 0.617, 13.819], [9.746, 2.249, 14.481], [5.17, 9.873, 18.38], [8.533, 7.731, 13.653], [7.09, 10.238, 14.461], [5.264, 0.084, 16.438], [3.177, 7.353, 15.516], [3.617, 9.061, 18.03], [8.485, 9.062, 16.216], [-0.082, 5.944, 17.831], [7.14, 6.083, 17.888], [1.678, 6.223, 14.542], [-0.018, 0.69, 17.868], [6.01, 1.736, 16.744], [6.713, 9.357, 16.085], [8.301, 4.424, 14.875], [6.31, 1.138, 13.446], [6.596, 4.228, 14.665], [4.794, 6.738, 15.986], [9.529, 8.585, 14.878], [1.218, 9.791, 11.385]]}, "run_times": ["melt and quench of 2 cells with the learned potential PET-MAD, 64 runs (165 atoms): 3,810 to 7,407 s each on 4 vCPUs (AMD EPYC).", "r²SCAN relaxation, 127 runs (165 atoms): 298 to 1,766 s each on 16 vCPUs (AMD EPYC, Intel Xeon).", "HSE06 single point, 4 runs (165 atoms): 636 to 881 s each on 16 vCPUs (AMD EPYC, Intel Xeon)."]}